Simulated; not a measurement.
{"formula": "UCuSn", "space_group": "P6_3/mmc", "property": "Bader charges", "method": {"name": "r²SCAN, with Bader's analysis of the density", "program": "our DFT code", "known_error": "In our tests on over 100 crystals, our DFT code's and VASP's mean charges of an element differed by 0.01 e in the median, and by about 0.3 e at most, in perchlorates, where our DFT code's match a calculation with all the electrons."}, "notes": ["A Bader charge is not an oxidation state: in a salt it's usually smaller, and in an alloy it also counts how the atoms share the space.", "Our own script averages the atoms' charges, and gives any maximum of the density on a bond between two like atoms of a non-metal or metalloid to those atoms.", "Electrons between the atoms, as in an electride, count as an atom's unless the density has a maximum there.", "The values leave out spin–orbit coupling.", "The remaining notes are on the crystal's structure and ground state.", "A partly filled 5f shell has several states in r²SCAN, and a calculation can end in one that is up to 0.1 eV per atom above the lowest, with another gap and another ranking of the magnetic orders. In our tests, r²SCAN's volumes for metals with moments on uranium ran from 4% too small to 7% too large.", "DFT can miss strong correlation in the 5f bands of uranium, so the real states at the Fermi level may be quite different.", "r²SCAN can give a metal moments that are too large, or that the real one lacks, and can choose the wrong order."], "caution": "The crystal's structure or ground state is in some doubt; see the notes after the results.", "values": {"mean_charges_e": {"U": 1.37, "Cu": -0.48, "Sn": -0.88}, "mean_basin_volumes_Å3": {"U": 23.6, "Cu": 17.5, "Sn": 27.2}}, "structure": {"cell": {"a": 4.559, "c": 7.577}, "sites": [["U", "2a", 0, 0, 0], ["Cu", "2c", "1/3", "2/3", 0.25], ["Sn", "2d", "1/3", "2/3", 0.75]], "relaxed_in": "r²SCAN", "starting_structure": "a calculated one from the Materials Project"}, "ground_state": {"method": "r²SCAN", "program": "our DFT code", "energy_above_hull_meV_per_atom": 5, "magnetic_order": "antiferromagnetic"}, "notes_on_the_results": {"notes": ["The remaining notes are on the crystal's structure and ground state.", "The crystal's relaxation moved far from the starting structure.", "The ground state's moments on uranium are the spins alone, without the orbital moments that spin–orbit coupling brings. The real moments on uranium, and their order, may be quite different, and in many such metals they vanish.", "In its magnetic order, a distortion strains the crystal by up to 0.9% and shifts atoms by up to 0.05 Å, which is averaged out in the structure that is given.", "Spin–orbit coupling takes the ground state's density of states at the Fermi level from 0.35 to 0.44 per eV per atom."]}, "run_times": {"this_property": ["Our DFT code, r²SCAN single point with Bader charges (12 atoms, 320 k-points, spin-polarised): 72 s on 16 vCPUs (AMD EPYC)."]}}